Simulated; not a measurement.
{"formula": "ScPS4", "space_group": "P2_1/c", "property": "electric field gradients and quadrupole couplings", "method": {"name": "r²SCAN+rVV10", "program": "dft", "known_error": "In our tests on 74 crystals, 83 quadrupole couplings of various elements lay typically 10% from the measured ones, and within 25% four times in five, though small ones can be far off."}, "notes": ["The gradients are for atoms at rest. Vzz is the tensor's principal value of largest size. A coupling is the size of eQVzz/h, for the isotope's tabulated quadrupole moment Q (Stone, IAEA, INDC(NDS)-0833, 2021). A site's number counts its element's sites in the structure's order.", "The remaining notes are on the crystal's structure and ground state.", "The gap in r²SCAN+rVV10 is typically 20 to 30% too narrow, by our tests."], "values": {"sites": {"Sc": {"Vzz_1e21_V_per_m2": -1.48, "asymmetry": 0.71, "Vzz_axis": "at 26° to its shortest bond (to S)", "isotope": "45Sc", "quadrupole_coupling_size_MHz": 7.89, "highest_NQR_line_MHz": 1.6}, "P": {"Vzz_1e21_V_per_m2": -1.69, "asymmetry": 0.41}, "S1": {"Vzz_1e21_V_per_m2": 15.9, "asymmetry": 0.18, "isotope": "33S", "quadrupole_coupling_size_MHz": 26.6, "highest_NQR_line_MHz": 13.4}, "S2": {"Vzz_1e21_V_per_m2": 16.8, "asymmetry": 0.11, "isotope": "33S", "quadrupole_coupling_size_MHz": 28.2, "highest_NQR_line_MHz": 14.1}, "S3": {"Vzz_1e21_V_per_m2": 15.5, "asymmetry": 0.22, "isotope": "33S", "quadrupole_coupling_size_MHz": 26.1, "highest_NQR_line_MHz": 13.1}, "S4": {"Vzz_1e21_V_per_m2": 17.2, "asymmetry": 0.17, "isotope": "33S", "quadrupole_coupling_size_MHz": 28.9, "highest_NQR_line_MHz": 14.5}}}, "structure": {"cell": {"a": 7.952, "b": 6.361, "c": 12.188, "beta": 121.79}, "sites": [["Sc", "4e", 0.0598, 0.1735, 0.1663], ["P", "4e", 0.1939, 0.2275, 0.4645], ["S", "4e", 0.0953, 0.7259, 0.5876], ["S", "4e", 0.2281, 0.5442, 0.8862], ["S", "4e", 0.2504, 0.0518, 0.8658], ["S", "4e", 0.3673, 0.2425, 0.657]], "relaxed_in": "r²SCAN+rVV10", "starting_structure": "a calculated one from the Open Quantum Materials Database"}, "ground_state": {"method": "r²SCAN+rVV10", "program": "dft", "energy_above_hull_meV_per_atom": 0, "magnetic_order": "none"}, "run_times": {"this_property": ["r²SCAN+rVV10 single point with electric field gradients (24 atoms, 72 k-points): 15 s on 16 vCPUs (AMD EPYC)."]}}